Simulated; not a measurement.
{"formula": "BaSr2CaSe4", "space_group": "P2/m", "property": "effective masses", "method": {"name": "r²SCAN+rVV10 without spin–orbit coupling or phonons, as the bare bands' conductivity masses, averaged over each edge's carriers at 300 K", "program": "The DFT code and BoltzTraP2 26.3.1", "known_error": "In our tests against HSE06 with spin–orbit coupling, r²SCAN's mean masses were 8% off for the electrons of 12 semiconductors and 13% off for the holes of nine, which were mostly too light."}, "notes": ["A carrier's mass is the harmonic mean over directions.", "The distance to the next band is the least at one k-point, among the states within 0.1 eV of the edge.", "The remaining notes are on the crystal's structure and ground state.", "The gap in r²SCAN+rVV10 is typically 20 to 30% too narrow, by our tests."], "structure": {"cell": {"a": 7.671, "b": 4.43, "c": 7.68, "beta": 109.43}, "sites": [["Ba", "1a", 0, 0, 0], ["Sr", "1e", 0.5, 0.5, 0], ["Sr", "1g", 0.5, 0, 0.5], ["Ca", "1f", 0, 0.5, 0.5], ["Se", "2m", 0.2462, 0, 0.737], ["Se", "2n", 0.2553, 0.5, 0.2639]], "relaxed_in": "r²SCAN+rVV10", "starting_structure": "a calculated one from the Alexandria database"}, "values": {"electron_mass_mₑ": 0.42, "electron_masses_by_direction_mₑ": {"at 2° from [10−1]": 0.44, "across that direction": 0.41}, "electron_density_of_states_mass_mₑ": 0.88, "effective_density_of_conduction_states_at_300_K_per_cm3": 2.1e+19, "conduction_bottom_at": "Γ", "distance_to_the_next_conduction_band_eV": 0.01, "hole_mass_mₑ": 0.83, "hole_masses_by_direction_mₑ": {"at 2° from [10−1]": 0.92, "across that direction": 0.79}, "hole_density_of_states_mass_mₑ": 1.2, "effective_density_of_valence_states_at_300_K_per_cm3": 3.4e+19, "valence_top_at": "Γ", "distance_to_the_next_valence_band_eV": 0.0}, "ground_state": {"method": "r²SCAN+rVV10", "program": "dft", "energy_above_hull_meV_per_atom": 40, "magnetic_order": "none"}, "run_times": {"this_property": ["r²SCAN+rVV10 single point with band energies, 5 runs (8 atoms, 36 k-points): from 9 s to 15 s (both of those: bands at 320 k-points) on 16 vCPUs (AMD EPYC), summing to 58 s.", "r²SCAN+rVV10 single point with band energies (8 atoms, 36 k-points, bands at 18 k-points): 12 s on 4 vCPUs (AMD EPYC).", "BoltzTraP2, band interpolation and Boltzmann transport (8 atoms, 5 bands, 598 irreducible k-points): 34 s on 4 vCPUs (AMD EPYC).", "Together these used 19 vCPU-minutes."]}}